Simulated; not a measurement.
{"formula": "La2UO6", "space_group": "Immm", "property": "refractive index and optical absorption", "method": {"name": "r²SCAN by independent particles, moved to HSE06's gap, without excitons, local fields, phonons or spin–orbit coupling", "program": "dft", "known_error": "In our tests on 54 crystals with direct gaps over 1.2 eV, it missed the refractive index measured below the gap by 3% on average, while Abbe numbers were about a quarter too high, and absorption near the edge was often only half the measured."}, "notes": ["The onsets share the error of HSE06's gap. In our three tests on gaps that end in an empty f level, HSE06 without spin–orbit coupling lay 0 to 1.1 eV above the measured optical gap.", "Coordinates of k are in the reciprocal axes of the conventional cell.", "The remaining notes are on the crystal's structure and ground state.", "Where empty 5f levels set the gap, that in r²SCAN can be far narrower than a hybrid functional's, and we haven't tested it against measurement.", "With spin–orbit coupling a gap in r²SCAN is usually too narrow, so it needn't be nearer the real one than the gap without."], "caution": "Some of these results are doubtful; see the notes after them.", "values": {"refractive_index_at_long_wavelengths": 2.26, "electronic_permittivity": 5.13, "refractive_index_at_589_nm": 2.36, "refractive_index_at_589_nm_by_polarisation": {"along a": 2.37, "along b": 2.34, "along c": 2.38}, "birefringence_at_long_wavelengths": 0.032, "birefringence_at_589_nm": 0.032, "abbe_number": 16, "onset_of_direct_absorption_at_1_per_μm_eV": 3.67, "onset_above_band_gap_eV": 0.43, "onset_of_direct_absorption_at_10_per_μm_eV": 3.97, "direct_absorption_at_589_nm_per_μm": 0, "efficiency_of_an_ideal_solar_cell_0.5_μm_thick_by_direct_absorption_percent": 0.9}, "structure": {"cell": {"a": 3.962, "b": 5.585, "c": 11.501}, "sites": [["La", "4i", 0, 0, 0.3363], ["U", "2a", 0, 0, 0], ["O", "4h", 0, 0.2793, 0.5], ["O", "8l", 0, 0.2321, 0.1486]], "relaxed_in": "r²SCAN", "starting_structure": "a calculated one from the Materials Project"}, "ground_state": {"method": "r²SCAN", "program": "dft", "energy_above_hull_meV_per_atom": 0, "magnetic_order": "none"}, "notes_on_the_results": {"notes": ["Every transition is moved up by 1.23 eV, which makes the least direct gap 3.35 eV, as in HSE06. The band gap in HSE06 is 3.25 eV, and without phonons nothing is absorbed between the two.", "The transition across r²SCAN's least direct gap, at a point near k = (0.45, 0.51, 0), is forbidden or nearly so: its Kane energy 2|p|²/m is under 0.01 eV. No transition at that point up to 3.0 eV higher has a mean Kane energy of 1 eV.", "Direct absorption that is under 1 per μm, but can still matter in a thick piece, begins at the least direct gap of 3.35 eV.", "Some polarisation reaches 1 per μm at 3.65 eV, and at 3.85 eV all of them do, a spread of 0.21 eV. By axis, it is first reached at 3.65 eV along a, 3.85 eV along b and 3.70 eV along c.", "Up to 10 eV, the mean ε₂, smoothed by 0.1 eV, has peaks of 7.9 at 4.3 eV and 4.3 at 8.3 eV.", "With an empty 5f shell, the real absorption can begin far under HSE06's gap. UO₃'s begins about 1 eV under it (Wei et al., Chem. Sci. 16, 6744, 2025), and uranyl salts absorb from 2.5 eV (Skrodzki et al., Sci. Rep. 8, 11629, 2018), though our HSE06 gives UO₂F₂ a gap of 5.0 eV. If p, d or f levels of uranium form a band edge, spin–orbit coupling mixes them, which can brighten a weak or forbidden transition, though not one that parity forbids, and can shrink the spread between polarisations. r²SCAN misplaces the f levels of La and uranium, so the transitions from or to them are unreliable.", "Spin–orbit coupling, which is left out, narrows the least direct gap by 0.18 eV, and may move the onsets by as much."]}, "run_times": {"this_property": ["HSE06 single point with band energies (9 atoms, 72 k-points, bands at 8 k-points): 71 s on 16 vCPUs (AMD EPYC).", "r²SCAN single point with independent-particle optics (9 atoms, 128 k-points, 100 bands, k·p interpolation between the k-points): 40 s on 4 vCPUs (AMD EPYC).", "r²SCAN single point with independent-particle optics (9 atoms, 128 k-points, 1 k-point for the optics, 50 empty bands): 11 s on 4 vCPUs (AMD EPYC).", "Together these used 22 vCPU-minutes."]}}